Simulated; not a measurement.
{"formula": "La4Ge3S12", "space_group": "R3c", "property": "spin–orbit splittings at the band edges", "method": {"name": "r²SCAN with spin–orbit coupling", "program": "dft", "known_error": "In our tests on 11 semiconductors with no atom heavier than tellurium, r²SCAN's split-off energies were typically 5% under the measured ones (in Carrier and Wei, arXiv:cond-mat/0403409), while its gaps are usually too narrow, and its spin splittings have had only one test against measurement (Sakano et al., arXiv:1205.3005)."}, "notes": ["The bands, and so the gap, were made self-consistent with spin–orbit coupling, with no atom moved.", "Coordinates of k are in the reciprocal axes of the conventional cell.", "The remaining notes are on the crystal's structure and ground state.", "The gap in r²SCAN is typically 20 to 30% too narrow, by our tests."], "structure": {"cell": {"a": 19.599, "c": 8.142}, "sites": [["La", "6a", 0, 0, 0], ["La", "18b", 0.0032, 0.2311, 0.2056], ["Ge", "18b", 0.1462, 0.4667, 0.3222], ["S", "18b", 0.0633, 0.3946, 0.5182], ["S", "18b", 0.0857, 0.2011, 0.501], ["S", "18b", 0.1242, 0.0606, 0.7506], ["S", "18b", 0.1539, 0.3794, 0.1645]], "relaxed_in": "r²SCAN", "starting_structure": "a calculated one from the Materials Project"}, "values": {"r²SCAN_gap_without_the_coupling_eV": 2.35, "r²SCAN_gap_with_the_coupling_eV": 2.31, "valence_top_at": "Γ", "conduction_bottom_at": "near k = (0.77, 0, 0.15)", "valence_spin_splitting_meV": 0, "valence_spin_splitting_coefficient_α_eV_Å": "under 0.05", "conduction_spin_splitting_meV": 2}, "ground_state": {"method": "r²SCAN", "program": "dft", "energy_above_hull_meV_per_atom": 0, "magnetic_order": "none"}, "notes_on_the_results": {"notes": ["Without the coupling, neither edge is a threefold level that lies clear of the other bands, so no split-off energy is given.", "Spins at the valence edge: the band's two branches lie within 1 meV of each other. Near Γ they have no splitting that is linear in k, or one with a coefficient under 0.05 eV Å.", "Spins at the conduction edge: the band's two branches lie 2.4 meV apart. The edge lies 0.196 Å⁻¹ from the zone-boundary point k = (0.5, 0.5, 0), where time reversal makes them meet, and 31 meV lower than the band there. That is more than the splitting, so the edge has been moved by something else, and no linear coefficient describes it."]}, "run_times": {"this_property": ["r²SCAN+SOC single point with band energies (38 atoms, 3×3×3 k-mesh, with a search for the band edges over many further k-points): 4.5 min on 16 vCPUs (AMD EPYC)."]}}